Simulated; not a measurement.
{"formula": "Ag2HgSiSeS3", "space_group": "Cm", "property": "band gap", "method": {"name": "HSE06, without phonons or spin–orbit coupling, but for the values that name the coupling", "program": "dft", "known_error": "In our tests on 80 compounds of Cu or Ag, HSE06 missed the measured gap by 0.35 eV on average, and was usually too narrow."}, "notes": ["HSE06's band edges were sought on its k-mesh, at points where the ground state's bands lie at or near their edges, and where its own levels pointed to a narrower gap. So a place that symmetry doesn't fix is usually taken from those bands, and is only rough.", "The change that spin–orbit coupling makes to the gap is from HSE06 made self-consistent with it.", "Coordinates of k are in the reciprocal axes of the conventional cell."], "values": {"band_gap_eV": 1.34, "gap_type": "indirect", "valence_top_at": "near k = (0.93, 0, −0.3)", "conduction_bottom_at": "Γ", "least_direct_gap_eV": 1.52, "least_direct_gap_at": "Γ", "band_gap_with_spin_orbit_eV": 1.33, "least_direct_gap_with_spin_orbit_eV": 1.51}, "structure": {"cell": {"a": 8.042, "b": 7.892, "c": 7.047, "beta": 124.17}, "sites": [["Ag", "4b", 0, 0.224, 0], ["Hg", "2a", 0.4661, 0, 0.4937], ["Si", "2a", 0.9671, 0, 0.4787], ["Se", "2a", 0.3108, 0, 0.7363], ["S", "2a", 0.8576, 0, 0.6928], ["S", "4b", 0.3717, 0.2834, 0.2589]], "relaxed_in": "r²SCAN", "starting_structure": "a calculated one from the Open Quantum Materials Database"}, "ground_state": {"method": "r²SCAN", "program": "dft", "energy_above_hull_meV_per_atom": 29, "band_gap_eV": 0.69, "band_gap_with_spin_orbit_eV": 0.68, "magnetic_order": "none"}, "run_times": {"this_property": ["HSE06 single point with band energies, 2 runs (8 atoms): 24 s (3×3×3 k-mesh, bands at 1 k-point) and 95 s (75 k-points, bands at 3 k-points) on 16 vCPUs.", "HSE06+SOC single point with band energies (8 atoms, 3×3×3 k-mesh, bands at 1 k-point): 1.7 min on 16 vCPUs (AMD EPYC).", "Together these used 59 vCPU-minutes."]}}